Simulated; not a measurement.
{"formula": "Ti2RhPd", "space_group": "P4/mmm", "property": "Bader charges", "method": {"name": "r²SCAN, with Bader's analysis of the density", "program": "our DFT code", "known_error": "In our tests on over 100 crystals, our DFT code's and VASP's mean charges of an element differed by 0.01 e in the median, and by about 0.3 e at most, in perchlorates, where our DFT code's match a calculation with all the electrons."}, "notes": ["A Bader charge is not an oxidation state: in a salt it's usually smaller, and in an alloy it also counts how the atoms share the space.", "Our own script averages the atoms' charges, and gives any maximum of the density on a bond between two like atoms of a non-metal or metalloid to those atoms.", "Electrons between the atoms, as in an electride, count as an atom's unless the density has a maximum there.", "The remaining notes are on the crystal's structure and ground state.", "r²SCAN can give a metal moments that are too large, or that the real one lacks, and can choose the wrong order."], "structure": {"cell": {"a": 4.075, "c": 3.63}, "sites": [["Ti", "2e", 0, 0.5, 0.5], ["Rh", "1a", 0, 0, 0], ["Pd", "1c", 0.5, 0.5, 0]], "relaxed_in": "r²SCAN", "starting_structure": "a calculated one from the Alexandria database"}, "values": {"mean_charges_e": {"Ti": 1.34, "Rh": -1.37, "Pd": -1.32}, "mean_basin_volumes_Å3": {"Ti": 10.2, "Rh": 20.2, "Pd": 19.7}}, "ground_state": {"method": "r²SCAN", "program": "our DFT code", "energy_above_hull_meV_per_atom": 50, "magnetic_order": "antiferromagnetic"}, "run_times": {"this_property": ["Our DFT code, r²SCAN single point with Bader charges (8 atoms, 1,728 k-points, spin-polarised): 30 s on 16 vCPUs (Intel Xeon)."]}}